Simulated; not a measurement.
{"formula": "K2LiInAs2", "space_group": "Cmce", "property": "self-trapping of a carrier as a small polaron", "of": {"carrier": "electron"}, "method": {"name": "r²SCAN+rVV10 supercell at one k-point, searched from several distortions in PBEsol, with the carrier's self-interaction avoided by taking its energy from an orbital of the distorted, neutral cell and its forces from a run with a twentieth of it", "program": "VASP 6.6.1, with our DFT code for the permittivities", "known_error": "In 34 cases in oxides and halides, of which only three were free holes, it agreed with measurement on whether a carrier traps itself."}, "notes": ["A starting distortion around a single atom was calculated for K and In, and for no other element.", "Only a few of the crystal's bonds and sites were distorted, so a trap elsewhere isn't ruled out.", "The remaining notes are on the crystal's structure and ground state.", "The gap in r²SCAN+rVV10 is typically 20 to 30% too narrow, by our tests."], "values": {"trapping_energy_eV": 0.0}, "structure": {"cell": {"a": 12.818, "b": 15.461, "c": 6.367}, "sites": [["K", "8e", 0.25, 0.1766, 0.25], ["K", "8f", 0, 0.1741, 0.7263], ["Li", "8d", 0.3805, 0, 0], ["In", "8d", 0.1319, 0, 0], ["As", "8e", 0.25, 0.3987, 0.25], ["As", "8f", 0, 0.0984, 0.2312]], "relaxed_in": "r²SCAN+rVV10", "starting_structure": "a measured one from the Crystallography Open Database"}, "ground_state": {"method": "r²SCAN+rVV10", "program": "our DFT code", "energy_above_hull_meV_per_atom": 0, "magnetic_order": "none"}, "notes_on_the_results": {"notes": ["The supercell has 48 atoms, and its images lie 11.9 Å apart. In that cell, at one mean-value k-point, away from Γ, VASP relaxed four starting distortions with PBEsol, in which none bound the electron, and then the likeliest of them with r²SCAN+rVV10. In r²SCAN+rVV10, at that k-point, the undistorted cell's lowest empty orbital is 46% on As, 31% on K and 22% on In, counting only what lies within spheres about the atoms, which would miss much of it if it is s-like.", "No self-trapped electron was found. From the likeliest starting structure it spread too far to count as localised in both functionals, even when the forces that it exerts on the atoms were artificially increased. So the trapping energy is given as 0. A large polaron, wider than the cell, isn't ruled out."]}, "run_times": {"this_property": ["Our DFT code, r²SCAN single point (24 atoms, 16 k-points): 22 s on 4 vCPUs (AMD EPYC).", "Our DFT code, r²SCAN single point (24 atoms, 72 k-points): 12 s on 16 vCPUs (AMD EPYC).", "Our DFT code, r²SCAN single point with band energies (24 atoms, 16 k-points, bands at 31 k-points): 12 s on 16 vCPUs (AMD EPYC).", "Our DFT code, r²SCAN single point with band energies, 3 runs (24 atoms, 16 k-points): from 27 s (bands at 9 k-points) to 31 s (bands at 5 k-points) on 4 vCPUs (AMD EPYC), summing to 86 s.", "Our DFT code, r²SCAN DFPT Γ-point phonons, permittivity and Born charges with their ground state (24 atoms, 45 k-points, further k-points of its own for the field's response): 2.9 min on 16 vCPUs (AMD EPYC)."]}}